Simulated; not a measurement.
{"formula": "Nb2CoNi3", "space_group": "P6_3/mmc", "property": "magnetocrystalline anisotropy and orbital moments", "method": {"name": "r²SCAN with spin–orbit coupling, in the projected form, by second variation, summed by tetrahedra", "program": "dft", "known_error": "On 20 ferromagnetic metals in our tests, given their measured structures and orders, it had the measured easy direction for 16 and the anisotropy constant within a factor of two for 10, but another order can reverse its sign. r²SCAN has no unique form for spins that can tilt. On 60 random magnets with small cells, in the DFT code but with smearing, older PAW data and coarser k-meshes, the spin–orbit part in its multicollinear form, which we trust less, differed from the projected form's by a median of 21%, and had the other sign for 6. In the projected form, second variation came within 10% of self-consistent runs for 56 of the 58 of those that had both."}, "notes": ["The anisotropy field is 2K/M, the magnetic hardness is √(K/μ₀M²), and the bound on the energy product is for a coercivity as large as that field.", "The anisotropy is for 0 K, and includes the dipolar energy. We haven't tested the orbital moments against measurements.", "The remaining notes are on the crystal's structure and ground state.", "r²SCAN puts the magnetic metals Cr, Fe and Co too low in energy beside many of their compounds, so one that has been made can seem unstable, most of all where that element is among its competing phases.", "r²SCAN can give a metal moments that are too large, or that the real one lacks, and can choose the wrong order."], "structure": {"cell": {"a": 4.756, "c": 7.829}, "sites": [["Nb", "4f", "1/3", "2/3", 0.0617], ["Co", "2a", 0, 0, 0], ["Ni", "6h", 0.8317, 0.6634, 0.25]], "relaxed_in": "r²SCAN", "starting_structure": "a calculated one from the Alexandria database"}, "values": {"anisotropy_constant_MJ_per_m3": 0.75, "anisotropy_energy_meV_per_magnetic_atom": 0.36, "easy_axis": "c", "direction_is_clear_of_the_k_point_error": true, "anisotropy_field_T": 4.2, "magnetic_hardness_parameter": 2.14, "bound_on_the_energy_product_kJ_per_m3": 41, "spin_magnetisation_T": 0.45, "orbital_moments_μB": {"spins along c": {"Nb": 0.005, "Co": 0.08, "Ni": 0.016}, "spins along a": {"Nb": 0.007, "Co": 0.068, "Ni": 0.021}}}, "ground_state": {"method": "r²SCAN", "program": "dft", "energy_above_hull_meV_per_atom": 88, "magnetic_order": "ferromagnetic"}, "notes_on_the_results": {"notes": ["Spin–orbit coupling is added to the collinear state by second variation. In r²SCAN the spin moments within atomic spheres are Nb 0.23, Co 1.59, Ni 0.36 μB. The magnetic atoms are taken to be those of Co.", "The easy axis is c. Spins at right angles to it, along a, cost 0.358 meV per magnetic atom more, so K = 0.75 MJ/m³, to within about 0.07 from the k-points and how they are summed.", "In meV per magnetic atom, the energy along a less that along c is made of +0.42 from spin–orbit coupling in second variation with smearing, −0.07 from removing the smearing and +0.01 from the dipolar fields between the atoms (without a sample's shape). Half the change in each element's spin–orbit energy is Nb +0.13, Co +0.14, Ni +0.14. That splits what two elements cause together equally between them, and would add up to the first part if second order were exact.", "Orbital moments are means over a site's atoms, projected on orthogonalised (Löwdin) atomic orbitals, in second variation, and positive where parallel to the atom's spin.", "The dipolar part is summed over the spin density of the run without spin–orbit coupling. It leaves out each atom's field on itself, taking an atom to be all the points that lie nearest to it.", "In its projected form, r²SCAN sees the spin density only along the direction that is being tested, so a tilt of the spins away from that direction has no exchange field.", "The finest k-mesh has 8,640 points. The directions' energies are summed on it by tetrahedra, which have no smearing but converge more slowly with the k-mesh. The density, the spin and orbital moments and the elements' shares have a Gaussian smearing of 0.1 eV. The PAW data and the cutoff, of 561 eV, are the defaults of the DFT code."]}, "run_times": {"this_property": ["r²SCAN single point (12 atoms, 320 k-points, spin-polarised): 55 s on 4 vCPUs (Intel Xeon).", "NumPy and SciPy, dipolar sum over the spin density: 7 s on 4 vCPUs (Intel Xeon).", "r²SCAN single point with force-theorem magnetic anisotropy, continued from the converged state, 2 runs (12 atoms, 320 k-points, spin-polarised): 3.6 min (2,560-point k-mesh for the non-self-consistent bands) and 6.5 min (8,640-point k-mesh for the non-self-consistent bands) on 4 vCPUs (Intel Xeon).", "Together these used 45 vCPU-minutes."]}}